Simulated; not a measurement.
{"formula": "Na7In3Se8", "space_group": "P-1", "property": "effective masses", "method": {"name": "r²SCAN+rVV10 without spin–orbit coupling or phonons, as the bare bands' conductivity masses, averaged over each edge's carriers at 300 K", "program": "The DFT code and BoltzTraP2 26.3.1", "known_error": "In our tests against HSE06 with spin–orbit coupling, r²SCAN's mean masses were 8% off for the electrons of 12 semiconductors and 13% off for the holes of nine, which were mostly too light."}, "notes": ["A carrier's mass is the harmonic mean over directions.", "The distance to the next band is the least at one k-point, among the states within 0.1 eV of the edge.", "Spin–orbit coupling on its heavy atoms can change the masses markedly.", "The remaining notes are on the crystal's structure and ground state.", "The gap in r²SCAN+rVV10 is typically 20 to 30% too narrow, by our tests."], "values": {"electron_mass_mₑ": 0.22, "electron_masses_by_direction_mₑ": {"at 13° from [01−1]": 0.21, "at 27° from [1−1−1]": 0.22, "at 21° from [111]": 0.25}, "electron_density_of_states_mass_mₑ": 0.22, "effective_density_of_conduction_states_at_300_K_per_cm3": 2.5e+18, "conduction_bottom_at": "Γ", "distance_to_the_next_conduction_band_eV": 0.68, "hole_mass_mₑ": 1.0, "hole_masses_by_direction_mₑ": {"at 13° from the normal to the bc plane": 0.44, "at 12° from the normal to the ac plane": 2.5, "at 8° from c": 3.3}, "hole_density_of_states_mass_mₑ": 1.2, "effective_density_of_valence_states_at_300_K_per_cm3": 3.5e+19, "valence_top_at": "Γ", "distance_to_the_next_valence_band_eV": 0.04}, "structure": {"cell": {"a": 6.619, "b": 10.401, "c": 13.484, "alpha": 91.66, "beta": 90.17, "gamma": 90.33}, "sites": [["Na", "2i", 0.0163, 0.3771, 0.134], ["Na", "2i", 0.0215, 0.1401, 0.3762], ["Na", "2i", 0.2201, 0.89, 0.2263], ["Na", "2i", 0.2324, 0.3855, 0.7342], ["Na", "2i", 0.249, 0.6371, 0.4801], ["Na", "2i", 0.2421, 0.129, 0.983], ["Na", "2i", 0.3499, 0.3732, 0.3214], ["In", "2i", 0.3626, 0.6179, 0.0662], ["In", "2i", 0.3643, 0.1128, 0.5737], ["In", "2i", 0.372, 0.8447, 0.8055], ["Se", "2i", 0.2272, 0.6615, 0.6962], ["Se", "2i", 0.2393, 0.6148, 0.2444], ["Se", "2i", 0.242, 0.8344, 0.9924], ["Se", "2i", 0.2432, 0.3337, 0.5228], ["Se", "2i", 0.247, 0.0774, 0.7567], ["Se", "2i", 0.2458, 0.1572, 0.1931], ["Se", "2i", 0.2465, 0.9222, 0.4525], ["Se", "2i", 0.2472, 0.4185, 0.9532]], "relaxed_in": "r²SCAN+rVV10", "starting_structure": "a measured one from the Crystallography Open Database"}, "ground_state": {"method": "r²SCAN+rVV10", "program": "dft", "energy_above_hull_meV_per_atom": 1, "magnetic_order": "none"}, "run_times": {"this_property": ["r²SCAN+rVV10 single point with band energies, 6 runs (36 atoms, 12 k-points): from 26 s (bands at 31 k-points) to 2.4 min (bands at 320 k-points) on 16 vCPUs (AMD EPYC), summing to 10 min.", "BoltzTraP2, band interpolation and Boltzmann transport (36 atoms, 8 bands, 735 irreducible k-points): 17 s on 4 vCPUs (AMD EPYC).", "Together these used 2.8 vCPU-hours."]}}